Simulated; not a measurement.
{"formula": "P4O7Se", "space_group": "P-1", "property": "Bader charges", "method": {"name": "r²SCAN+rVV10, with Bader's analysis of the density", "program": "our DFT code", "known_error": "In our tests on over 100 crystals, our DFT code's and VASP's mean charges of an element differed by 0.01 e in the median, and by about 0.3 e at most, in perchlorates, where our DFT code's match a calculation with all the electrons."}, "notes": ["Sites are numbered by element in the order of the structure's list, and are given only where an element's atoms differ by 0.05 e or more.", "A Bader charge is not an oxidation state: in a salt it's usually smaller, and in an alloy it also counts how the atoms share the space.", "Our own script averages the atoms' charges, and gives any maximum of the density on a bond between two like atoms of a non-metal or metalloid to those atoms.", "The remaining notes are on the crystal's structure and ground state.", "In a crystal of molecules, the gap in r²SCAN+rVV10 was typically 35 to 45% narrower than by G₀W₀ in our tests."], "values": {"mean_charges_e": {"P": 2.79, "O": -1.56, "Se": -0.23}, "charges_of_unlike_sites_e": {"P1": 2.32, "P2": 3.84, "P3": 2.63, "P4": 2.36, "O1": -1.56, "O2": -1.58, "O3": -1.57, "O4": -1.5, "O5": -1.58, "O6": -1.57, "O7": -1.56}, "mean_basin_volumes_Å3": {"P": 9.6, "O": 15.9, "Se": 36.8}}, "structure": {"cell": {"a": 6.68, "b": 7.15, "c": 8.168, "alpha": 93.58, "beta": 104.96, "gamma": 94.52}, "sites": [["P", "2i", 0.1312, 0.2738, 0.2675], ["P", "2i", 0.2047, 0.0227, 0.8601], ["P", "2i", 0.2369, 0.7527, 0.6021], ["P", "2i", 0.2796, 0.6438, 0.9461], ["O", "2i", -0.0086, 0.7088, 0.5763], ["O", "2i", 0.0342, 0.0504, 0.192], ["O", "2i", 0.0259, 0.6166, 0.8742], ["O", "2i", 0.2538, 0.2202, 0.922], ["O", "2i", 0.2767, 0.9674, 0.6921], ["O", "2i", 0.3095, 0.8795, 0.9882], ["O", "2i", 0.3381, 0.6363, 0.7586], ["Se", "2i", 0.3462, 0.7189, 0.3934]], "relaxed_in": "r²SCAN+rVV10", "starting_structure": "a calculated one from the Materials Project"}, "ground_state": {"method": "r²SCAN+rVV10", "program": "our DFT code", "energy_above_hull_meV_per_atom": 101, "magnetic_order": "none"}, "run_times": {"this_property": ["Our DFT code, r²SCAN+rVV10 single point with Bader charges (24 atoms, 120 k-points): 23 s on 16 vCPUs (AMD EPYC)."]}}